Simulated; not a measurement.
{"formula": "C19H9F6O3P", "space_group": "R-3c", "property": "doping limits", "method": {"name": "r²SCAN+rVV10 supercells of the charged native defects, at one k-point, corrected for their size, and set against HSE06's band edges", "program": "VASP 6.6.1, with our DFT code for the band edges and the permittivity, and pydefect 0.10.1 for the correction", "known_error": "Where two crystals' limits differed by 0.75 eV or more, the one with the lower value had reached the higher measured carrier density in 26 of 26 p-type pairs, mostly against three oxides, and 36 of 47 n-type ones, and in wide gaps the limits can be too hopeful by 0.7 eV or more."}, "notes": ["A limit is the Fermi level at which the first of these native defects costs nothing, and says nothing of whether a dopant dissolves or is shallow. The growth may be as rich in F as the element is at 0 K, and isn't limited by the hot gas.", "The remaining notes are on the crystal's structure and ground state.", "In a crystal of molecules, the gap in r²SCAN+rVV10 was typically 35 to 45% narrower than by G₀W₀ in our tests."], "caution": "Some of these results are doubtful; see the notes after them.", "values": {"host_band_gap_eV": 2.58, "p_type_limit_above_valence_band_eV": 0.21, "n_type_limit_below_conduction_band_eV": null, "growth_for_these_limits": "the only one that competing phases leave"}, "structure": {"cell": {"a": 12.756, "c": 16.429}, "sites": [["C", "6a", 0, 0, 0.25], ["C", "18e", 0.1088, 0, 0.25], ["C", "18e", 0.3227, 0, 0.25], ["C", "36f", 0.0067, 0.4513, 0.9122], ["C", "36f", 0.1075, 0.2181, 0.7481], ["H", "18e", 0.4077, 0, 0.25], ["H", "36f", 0.0783, 0.5289, 0.5914], ["P", "6b", 0, 0, 0], ["O", "18e", 0.7828, 0, 0.25], ["F", "36f", 0.0511, 0.1192, 0.057]], "relaxed_in": "r²SCAN+rVV10", "starting_structure": "a measured one from the Crystallography Open Database"}, "ground_state": {"method": "r²SCAN+rVV10", "program": "our DFT code", "energy_above_hull_meV_per_atom": 194, "magnetic_order": "none"}, "notes_on_the_results": {"notes": ["The limits are from vacancies of C, H, P, O and F; the vacancy of a whole PF₆ group; interstitial C, H, P, O and F; the antisites C on H, C on P, C on O, C on F, H on C, H on P, H on O, H on F, P on C, P on H, P on O, P on F, O on C, O on H, O on P, O on F, F on C, F on H, F on P and F on O. Of the sites of C, only three were calculated. Net charges are in brackets, with any spin. The elements' usual charges are no guide here, so each is taken with its electrons paired at growing charges of both signs, up to one that is too great for it, and beyond 4 only as far as its ions' full charges lead. Unpaired electrons are tried where one of those states has a level for them. A listed state needn't be the defect's stable one anywhere in the gap, and at a high charge may include carriers that the host traps beside it. A defect that rebuilds its bonds in a way that wasn't calculated may cost less, which would make a limit too hopeful. No group was calculated as an interstitial. The supercell has 76 atoms, and its images lie 9.2 Å apart. There, at one mean-value k-point, away from Γ, VASP relaxed 450 defect structures with PBEsol, and then, with r²SCAN+rVV10, each defect's best at each charge that it held. A relaxation stops, often at its first step in the second functional, once it is predicted to gain under 4 meV more in the first or 8 meV in the second, and that gain is counted. One that runs out of steps may have up to 50 meV left. The size correction (after Kumagai and Oba) uses a static permittivity of 2.9 to 4.7 by axis.", "Aligned by the mean electrostatic potential, HSE06's valence-band top lies 0.34 eV below r²SCAN+rVV10's, and its conduction-band bottom 0.24 eV above r²SCAN+rVV10's, whose gap is 2.00 eV with the supercell's settings. The chemical potentials are bounded by the crystal's competing phases, calculated in our DFT code with r²SCAN+rVV10 at 0 K, and by H₂ and O₂ at 1000 K and 1 bar, with free energies from CODATA and the NIST-JANAF tables. Any lower form of its own formula is ignored. These energies put the crystal 194 meV per atom above its competing phases of other formulas, so it is taken as level with them, which narrows the chemical potentials' range or fixes them. No growth is in equilibrium with so unstable a crystal. Its own atoms' chemical potentials are on average 0.19 eV higher than those that are used, and one element's may be many times that, which could shift a limit either way.", "p-type limit: 0.21 eV, counted from the valence-band top into the gap. With the Fermi level there, interstitial H (+) costs nothing. This is with chemical potentials, counted from the elements at 0 K, of 0.00 eV for C, −0.32 eV for H, −1.51 eV for P, −2.67 eV for O and −3.18 eV for F, in equilibrium with elemental C, solid CH₄ from the Materials Project, solid (H₃O)F from the Materials Project, solid (H₃PO₄)₂·H₂O from the Materials Project and solid (H₃O)PF₆ (structure by analogy). By these energies the crystal can't form from H₂ and O₂ at 1000 K and 1 bar (−0.71 eV for H and −1.10 eV for O).", "In that growth, with the Fermi level at the valence-band top, the formation energies, in the order in which the donors would pin it, are −0.21 eV for interstitial H (+), 0.04 eV for the PF₆ vacancy (+), 0.49 eV for the F vacancy (+), 0.88 eV for P on O (+), 2.07 eV for O on C (2+), 4.49 eV for F on C (3+), 1.57 eV for interstitial F (+), 1.80 eV for P on C (+), 1.95 eV for H on O (+), 2.11 eV for H on C (+), 4.34 eV for F on C (2+, spin 1/2), 2.33 eV for F on O (+), 2.69 eV for O on H (+), 2.88 eV for interstitial C (+, spin 1/2), 2.89 eV for O on C (+, spin 1/2), 3.02 eV for the H vacancy (+), 3.21 eV for interstitial P (+), 6.50 eV for interstitial C (2+), 4.91 eV for C on H (+) and 5.66 eV for F on C (+, spin 1). Where a defect costs more at a greater charge, by these energies it never takes that charge with the Fermi level in the gap. For the C vacancy (2+), a lower form of the H vacancy (+), the P vacancy (+), the P vacancy (3+), a lower form of interstitial C (2+), interstitial C (4+), a lower form of interstitial P (+), interstitial P (3+), interstitial P (5+), interstitial O (2+), a lower form of C on H (+), C on H (3+), C on O (2+), C on O (4+), C on F (+), a lower form of H on C (+), H on C (3+), P on H (2+), a lower form of O on C (2+) and a lower form of F on C (+, spin 1) there is only a rough estimate from PBEsol, by which each would pin the Fermi level later. Interstitial H (+) has 1 C at 1.11 Å.", "n-type limit: not settled, since the whole cell rearranged around one form of C on O (2−), which might pin first. The structures that did settle put it at −0.53 eV or more, counted from the conduction-band bottom into the gap. Only with the Fermi level at that value would interstitial H (−) cost nothing. This is in the same growth.", "In that growth, with the Fermi level at the conduction-band bottom, the formation energies, in the order in which the acceptors would pin it, are 0.53 eV for interstitial H (−), 0.58 eV for H on C (−), 0.85 eV for the O vacancy (−, spin 1/2), 0.90 eV for P on O (−), 2.03 eV for the C vacancy (2−), 1.05 eV for C on O (−, spin 1/2), 2.11 eV for C on O (2−), 1.07 eV for O on H (−), 3.01 eV for interstitial C (2−), 1.61 eV for the C vacancy (−, spin 1/2), 3.27 eV for O on C (2−), 1.71 eV for O on F (−), 1.76 eV for H on O (−), 1.88 eV for interstitial F (−), 2.03 eV for interstitial C (−, spin 1/2), 2.49 eV for O on C (−, spin 1/2), 5.09 eV for F on C (2−, spin 1/2), 2.71 eV for the H vacancy (−), 2.75 eV for P on C (−), 5.90 eV for P on H (2−), 3.11 eV for the F vacancy (−), 3.16 eV for F on C (−), 3.19 eV for F on O (−), 4.22 eV for P on H (−, spin 1/2), 4.39 eV for interstitial P (−), 4.88 eV for C on H (−), 6.77 eV for C on F (−, spin 1), 8.43 eV for C on P (−) and 17.89 eV for O on P (−). Where a defect costs more at a greater charge, by these energies it never takes that charge with the Fermi level in the gap. For the P vacancy (−), the P vacancy (3−), the P vacancy (5−), a lower form of interstitial P (−), a lower form of C on H (−), a lower form of C on F (−, spin 1), C on F (2−), H on P (2−), H on P (4−), P on F (2−), O on P (3−), O on P (5−), O on P (2−), a lower form of F on C (−), F on P (2−), F on P (4−) and F on P (6−) there is only a rough estimate from PBEsol, by which each would pin the Fermi level later. Interstitial H (−) has 1 C at 1.10 Å, and one H atom has moved 0.8 Å away from it.", "HSE06 often falls short in a gap this wide. DD-RSH-CAM, a hybrid whose exact exchange follows the crystal's screening in r²SCAN, puts the band edges 3.9 eV apart, by our DFT code and without spin–orbit coupling. In oxides that is often 0.5 eV or more too wide. With its edges in place of HSE06's, the same defects would give a p-type limit of 0.95 eV. In our tests on four oxides and nitrides, published n-type limits lay within about 0.2 eV of DD-RSH-CAM's, and three p-type ones between the two hybrids'.", "The C vacancy (4+), the C vacancy (3+), the H vacancy (3+), the H vacancy (2+), the O vacancy (2+), the O vacancy (+), the F vacancy (3+), the PF₆ vacancy (3+), interstitial H (3+), interstitial O (4+), interstitial O (3+), interstitial F (3+), interstitial F (2+), C on P (+), C on F (3+), H on C (5+), H on P (2+), H on P (+), H on O (3+), H on O (2+), H on F (2+), H on F (+), P on C (3+), P on C (2+), P on H (4+), P on O (3+), P on O (2+), P on F (2+), O on C (4+), O on C (3+), O on H (3+), O on H (2+), O on P (+), O on F (+), F on C (4+), F on H (2+), F on H (+), F on P (2+), F on O (3+) and F on O (2+) are left out, since each doesn't hold that charge here, and takes electrons from the valence band or from distant atoms. The C vacancy (4−), the C vacancy (3−), the H vacancy (3−), the H vacancy (2−), the O vacancy (2−), the F vacancy (3−), the F vacancy (2−), the PF₆ vacancy (−), interstitial C (4−), interstitial C (3−), interstitial H (3−), interstitial H (2−), interstitial P (3−), interstitial P (2−), interstitial O (2−), interstitial O (−), interstitial F (3−), interstitial F (2−), C on H (3−), C on H (2−), C on P (3−), C on P (2−), C on O (4−), C on O (3−), C on F (3−), H on C (3−), H on C (2−), H on O (3−), H on O (2−), H on F (2−), H on F (−), P on C (3−), P on C (2−), P on H (4−), P on H (3−), P on O (3−), P on O (2−), P on F (4−), P on F (3−), O on C (4−), O on C (3−), O on H (3−), O on H (2−), O on P (7−), O on F (3−), O on F (2−), F on C (3−), F on H (2−), F on H (−), F on O (3−) and F on O (2−) are left out, since each doesn't hold that charge here, and gives electrons to the conduction band or to distant atoms. Whether a defect holds a charge was tested only in PBEsol or r²SCAN, so a state that is left out might be held with the Fermi level between r²SCAN's band edge and HSE06's. The p-type limit lies beyond r²SCAN's own band edge, so such a state could pin the Fermi level sooner. One of the runs for each of the F vacancy (−) and the F vacancy (3−) gave no usable energy, so a cheaper form may have been missed. A hole or an electron in a wide orbital that is made of a band's own states is taken to move with that band's edge from r²SCAN to HSE06. The formation energies above include that change, which is 0.67 eV for H on C (+), 0.67 eV for O on H (+), 0.24 eV for the O vacancy (−, spin 1/2), 0.47 eV for interstitial C (2−), 0.47 eV for P on H (2−) and 0.24 eV for P on H (−, spin 1/2).", "The remaining notes are on the crystal's structure and ground state.", "Its volume ends 5% smaller than in the measured structure from which it began. The calculation leaves out thermal and zero-point expansion."]}, "run_times": {"this_property": ["Our DFT code, r²SCAN single point, 2 runs (76 atoms): 17 s (54 k-points) and 19 s (3×3×3 k-mesh) on 16 vCPUs (Intel Xeon).", "Our DFT code, r²SCAN single point with band energies, 3 runs (76 atoms): from 14 s (32 k-points, bands at 4 k-points) to 22 s (3×3×3 k-mesh, bands at 24 k-points) on 16 vCPUs (Intel Xeon), summing to 57 s.", "Our DFT code, HSE06 single point (76 atoms, 3×3×3 k-mesh): 2.5 min on 32 vCPUs (Intel Xeon).", "Our DFT code, r²SCAN DFPT Γ-point phonons, permittivity and Born charges with their ground state (76 atoms, 3×3×3 k-mesh, further k-points of its own for the field's response): 5.1 min on 16 vCPUs (Intel Xeon).", "pydefect, finite-size charge corrections, 499 runs: 2 to 5 s each on 4 vCPUs, summing to 22 min.", "Our DFT code, r²SCAN DFPT permittivity and Born charges with their ground state (76 atoms, 3×3×3 k-mesh, further k-points of its own for the field's response): 63 s on 16 vCPUs (Intel Xeon).", "Our DFT code, RPA@r²SCAN dielectric matrix at one q-point with its ground state (76 atoms, 1 k-point, 3,219 empty bands, 100 eV screening cutoff): 4.7 min on 16 vCPUs (Intel Xeon).", "Our DFT code, DD-RSH-CAM single point (76 atoms, 3×3×3 k-mesh): 5.8 min on 32 vCPUs (Intel Xeon).", "Its runs, timed or not, include those on the perfect crystal, and any on an element, but not those behind its hull of competing phases."]}}